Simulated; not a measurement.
{"formula": "U2Cr30P19", "space_group": "P-6", "property": "magnetic ground state among collinear orders", "method": {"name": "r²SCAN", "program": "dft", "known_error": "On compounds of Ce, Yb and the actinides in our tests, it told rightly whether a magnet has a net moment or is an antiferromagnet in 29 of 41, and gave moments to 30 of 43 that have no magnetic order. Its competing phases and elements may have used any of our builds. Put on one zero, their energies agreed within 0.13 meV per atom in nine of ten, but about one magnetic run in fifty ended in another state."}, "notes": ["The moments are spins alone, and a site's is that within a sphere whose radius is about 0.4 of its atom's shortest bond.", "A label such as U1 counts that element's sites, in the structure's order.", "The values with spin–orbit coupling rest on a further run, with no atom moved and the spins started along c. All the others leave it out. A small change in an actinide's spin doesn't show that the coupling matters little.", "The polarisation is averaged over about 0.1 eV.", "Moments that are too large can reverse the polarisation's sign, as they do in iron.", "r²SCAN puts the magnetic metals Cr, Fe and Co too low in energy beside many of their compounds, so one that has been made can seem unstable, most of all where that element is among its competing phases.", "A partly filled 5f shell has several states in r²SCAN, and a calculation can end in one that is up to 0.1 eV per atom above the lowest, with another gap and another ranking of the magnetic orders. In our tests, r²SCAN's volumes for metals with moments on uranium ran from 4% too small to 7% too large.", "The moments on uranium are the spins alone, without the orbital moment, which opposes the spin and is usually as large or larger. The real moments on uranium, and their order, may be quite different, and in many such metals they vanish.", "In our tests r²SCAN made most magnetic metals' net moments too large, a few by over half. A weak moment can be several times too large, and even a large one may not be real.", "DFT can miss strong correlation in the 5f bands of uranium, so the real states at the Fermi level may be quite different.", "r²SCAN's large moments on Cr made several metals' volumes over 5% too large in our tests."], "caution": "Some of these results are doubtful; see the notes after them.", "values": {"magnetic_order": "ferrimagnetic", "kind_of_order_is_decided_in_this_method": false, "net_moment_μB_per_formula_unit": 6.94, "magnetisation_T": 0.12, "site_moments_μB": {"U1": -2.01, "U2": 1.86, "Cr1": [2.18, 1.84, -2.33], "Cr2": [0.78, -1.41, -2.34], "Cr3": [1.88, 1.59, -2.48], "Cr4": [1.93, -1.74, -1.8], "Cr5": [1.65, -1.63, -2.29], "Cr6": [2.27, 1.44, 1.18], "Cr7": [2.52, 2.48, -2.35], "Cr8": [2.24, -1.82, -2.16], "Cr9": [2.44, 2.37, -2.51], "Cr10": [2.99, 2.79, -2.75], "P2": [-0.01, -0.06], "P3": [0.1, -0.1, 0.01], "P4": [0.02, -0.03, -0.07], "P5": [0.04, -0.02], "P6": [-0.01, -0.08]}, "spin_polarisation_at_fermi_level_percent": 9, "with_spin_orbit": {"sizes_of_spin_moments_μB": {"U": {"from": 1.63, "to": 1.84}, "Cr": {"from": 0.8, "to": 2.99}}, "net_spin_moment_μB_per_formula_unit": 6.93}, "without_it_on_the_same_k_points": {"sizes_of_spin_moments_μB": {"U": {"from": 1.86, "to": 2.01}, "Cr": {"from": 0.79, "to": 2.99}}, "net_spin_moment_μB_per_formula_unit": 6.98}, "list_of_orders": [{"order": "spins opposed in 2/3 of the Cr5–Cr9 pairs at 2.66 Å, 2/3 of the Cr7–Cr9 pairs at 2.72 Å, 2/3 of the Cr1–Cr3 pairs at 2.73 Å and all of the Cr6–U1 pairs at 3.03 Å", "energy_meV_per_magnetic_atom": -27}, {"order": "the ground state's order (spins opposed in all of the Cr5–Cr9 pairs at 2.66 Å, 2/3 of the Cr7–Cr9 pairs at 2.72 Å, 2/3 of the Cr1–Cr3 pairs at 2.73 Å and all of the Cr6–U1 pairs at 3.03 Å)", "energy_meV_per_magnetic_atom": -25}, {"order": "spins opposed in all of the Cr5–Cr9 pairs at 2.66 Å, 2/3 of the Cr7–Cr9 pairs at 2.72 Å, all of the Cr1–Cr3 pairs at 2.73 Å and 2/3 of the Cr6–U1 pairs at 3.03 Å", "energy_meV_per_magnetic_atom": -19.6}, {"order": "spins opposed in all of the Cr5–Cr9 pairs at 2.66 Å, none of the Cr7–Cr9 pairs at 2.72 Å, none of the Cr1–Cr3 pairs at 2.73 Å and none of the Cr6–U1 pairs at 3.03 Å", "energy_meV_per_magnetic_atom": 0}]}, "structure": {"cell": {"a": 14.855, "c": 3.493}, "sites": [["U", "1a", 0, 0, 0], ["U", "1d", "1/3", "2/3", 0.5], ["Cr", "3j", 0.0767, 0.2688, 0], ["Cr", "3j", 0.1732, 0.4908, 0], ["Cr", "3j", 0.2716, 0.1337, 0], ["Cr", "3j", 0.4034, 0.0474, 0], ["Cr", "3j", 0.4842, 0.264, 0], ["Cr", "3k", 0.021, 0.8448, 0.5], ["Cr", "3k", 0.0603, 0.5383, 0.5], ["Cr", "3k", 0.1475, 0.7508, 0.5], ["Cr", "3k", 0.3793, 0.3119, 0.5], ["Cr", "3k", 0.5804, 0.1959, 0.5], ["P", "1e", "2/3", "1/3", 0], ["P", "3j", 0.0364, 0.7511, 0], ["P", "3j", 0.1763, 0.6533, 0], ["P", "3j", 0.4984, 0.4294, 0], ["P", "3k", 0.078, 0.3827, 0.5], ["P", "3k", 0.16, 0.0188, 0.5], ["P", "3k", 0.3942, 0.1528, 0.5]], "relaxed_in": "r²SCAN", "starting_structure": "a calculated one from the Materials Project"}, "ground_state": {"method": "r²SCAN", "program": "dft", "energy_above_hull_meV_per_atom": 39}, "notes_on_the_results": {"notes": ["By their coarse meshes of k-points, the list's energies can be several meV off.", "The magnetic order is undecided, since the lowest states are too close to rank with confidence. One of them has a net moment of 9.6 μB per formula unit, and the values are for another. Spins are opposed in all of the Cr5–Cr9 pairs at 2.66 Å and in 2/3 of the Cr7–Cr9 pairs at 2.72 Å.", "This is the lowest state found from 111 collinear starts. The list's distances and energies, per U or Cr atom, are from rougher runs with fewer k-points, on one structure close to the final one. With the two compared states relaxed and with the full k-points, this state lies 27 meV per U or Cr atom below the state that parallel spins led to. The order that is lowest in the list ends 4.4 meV per U or Cr atom above this one. Some spins of a parallel start turned over by themselves, so there is no relaxed parallel state to compare with. The list leaves out further states, from −12.9 up.", "In its magnetic order, a distortion strains the crystal by up to 0.2% and shifts atoms by up to 0.08 Å, which is averaged out in the structure that is given."]}}